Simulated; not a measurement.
{"formula": "C19H16O2", "space_group": "P2_1", "property": "electric field gradients and quadrupole couplings", "method": {"name": "r²SCAN+rVV10", "program": "dft", "known_error": "In our tests on 74 crystals, 83 quadrupole couplings of various elements lay typically 10% from the measured ones, and within 25% four times in five, though small ones can be far off."}, "notes": ["The gradients are for atoms at rest. Vzz is the tensor's principal value of largest size. A coupling is the size of eQVzz/h, for the isotope's tabulated quadrupole moment Q (Stone, IAEA, INDC(NDS)-0833, 2021). A site's number counts its element's sites in the structure's order.", "Our tests had no ²H. Where water or a CH₃, NH₃ or NH₄ group turns, a measured coupling is an average, and can be far smaller.", "The remaining notes are on the crystal's structure and ground state.", "In a crystal of molecules, the gap in r²SCAN+rVV10 was typically 35 to 45% narrower than by G₀W₀ in our tests."], "structure": {"cell": {"a": 6.2, "b": 7.681, "c": 14.802, "beta": 100.18}, "sites": [["C", "2a", 0.0061, 0, 0.2047], ["C", "2a", 0.0368, 0.8336, 0.1609], ["C", "2a", 0.056, 0.8166, 0.7119], ["C", "2a", 0.0605, 0.131, 0.9526], ["C", "2a", 0.1412, 0.8431, 0.4711], ["C", "2a", 0.1472, 0.7709, 0.3854], ["C", "2a", 0.1552, 0.2554, 0.2884], ["C", "2a", 0.1629, 0.5786, 0.1032], ["C", "2a", 0.1861, 0.0986, 0.2461], ["C", "2a", 0.1867, 0.703, 0.1831], ["C", "2a", 0.2058, 0.5638, 0.7967], ["C", "2a", 0.2362, 0.7214, 0.7549], ["C", "2a", 0.2457, 0.021, 0.9343], ["C", "2a", 0.3274, 0.9218, 0.5206], ["C", "2a", 0.3424, 0.7705, 0.3506], ["C", "2a", 0.3599, 0.6857, 0.2616], ["C", "2a", 0.3687, 0.9247, -0.0021], ["C", "2a", 0.4701, 0.3463, 0.5984], ["C", "2a", 0.4791, 0.425, 0.5149], ["H", "2a", -0.0086, 0.8374, 0.4993], ["H", "2a", 0.0009, 0.7134, 0.3454], ["H", "2a", 0.059, 0.1436, 0.0259], ["H", "2a", 0.0822, 0.9405, 0.6807], ["H", "2a", 0.1642, 0.4427, 0.1251], ["H", "2a", 0.2962, 0.3306, 0.3205], ["H", "2a", 0.2756, 0.0226, 0.8641], ["H", "2a", 0.2945, 0.5951, 0.0636], ["H", "2a", 0.3241, 0.9812, 0.5868], ["H", "2a", 0.3443, 0.4881, 0.8306], ["H", "2a", 0.3502, 0.0517, 0.245], ["H", "2a", 0.3414, 0.9237, 0.0684], ["H", "2a", 0.3202, 0.347, 0.6266], ["H", "2a", 0.3359, 0.4903, 0.4774], ["H", "2a", 0.3991, 0.7739, 0.7569], ["H", "2a", 0.4992, 0.8426, 0.9823], ["O", "2a", 0.0977, 0.309, 0.9198], ["O", "2a", 0.4764, 0.0955, 0.7431]], "relaxed_in": "r²SCAN+rVV10", "starting_structure": "a measured one from the Crystallography Open Database"}, "values": {"sites": {"C1": {"Vzz_1e21_V_per_m2": 2.06, "asymmetry": 0.76}, "C2": {"Vzz_1e21_V_per_m2": -3.73, "asymmetry": 0.28}, "C3": {"Vzz_1e21_V_per_m2": 3.25, "asymmetry": 0.09}, "C4": {"Vzz_1e21_V_per_m2": 4.81, "asymmetry": 0.1}, "C5": {"Vzz_1e21_V_per_m2": 2.98, "asymmetry": 0.13}, "C6": {"Vzz_1e21_V_per_m2": 2.87, "asymmetry": 0.17}, "C7": {"Vzz_1e21_V_per_m2": 3.05, "asymmetry": 0.08}, "C8": {"Vzz_1e21_V_per_m2": 1.15, "asymmetry": 0.76}, "C9": {"Vzz_1e21_V_per_m2": 2.94, "asymmetry": 0.22}, "C10": {"Vzz_1e21_V_per_m2": -0.69, "asymmetry": 0.63}, "C11": {"Vzz_1e21_V_per_m2": 2.96, "asymmetry": 0.19}, "C12": {"Vzz_1e21_V_per_m2": 3.13, "asymmetry": 0.04}, "C13": {"Vzz_1e21_V_per_m2": 3.07, "asymmetry": 0.57}, "C14": {"Vzz_1e21_V_per_m2": 3.4, "asymmetry": 0.02}, "C15": {"Vzz_1e21_V_per_m2": 2.42, "asymmetry": 0.38}, "C16": {"Vzz_1e21_V_per_m2": 4.17, "asymmetry": 0.21}, "C17": {"Vzz_1e21_V_per_m2": 2.94, "asymmetry": 0.41}, "C18": {"Vzz_1e21_V_per_m2": 3.05, "asymmetry": 0.16}, "C19": {"Vzz_1e21_V_per_m2": 3.12, "asymmetry": 0.1}, "H1": {"Vzz_1e21_V_per_m2": 2.88, "asymmetry": 0.06, "isotope": "2H", "quadrupole_coupling_size_MHz": 0.199, "highest_NQR_line_MHz": 0.153}, "H2": {"Vzz_1e21_V_per_m2": 2.85, "asymmetry": 0.06, "isotope": "2H", "quadrupole_coupling_size_MHz": 0.197, "highest_NQR_line_MHz": 0.15}, "H3": {"Vzz_1e21_V_per_m2": 2.69, "asymmetry": 0.05, "isotope": "2H", "quadrupole_coupling_size_MHz": 0.186, "highest_NQR_line_MHz": 0.142}, "H4": {"Vzz_1e21_V_per_m2": 2.92, "asymmetry": 0.05, "isotope": "2H", "quadrupole_coupling_size_MHz": 0.202, "highest_NQR_line_MHz": 0.154}, "H5": {"Vzz_1e21_V_per_m2": 2.75, "asymmetry": 0.02, "isotope": "2H", "quadrupole_coupling_size_MHz": 0.19, "highest_NQR_line_MHz": 0.143}, "H6": {"Vzz_1e21_V_per_m2": 2.86, "asymmetry": 0.07, "isotope": "2H", "quadrupole_coupling_size_MHz": 0.198, "highest_NQR_line_MHz": 0.152}, "H7": {"Vzz_1e21_V_per_m2": 2.72, "asymmetry": 0.07, "isotope": "2H", "quadrupole_coupling_size_MHz": 0.188, "highest_NQR_line_MHz": 0.144}, "H8": {"Vzz_1e21_V_per_m2": 2.71, "asymmetry": 0.01, "isotope": "2H", "quadrupole_coupling_size_MHz": 0.187, "highest_NQR_line_MHz": 0.141}, "H9": {"Vzz_1e21_V_per_m2": 2.78, "asymmetry": 0.06, "isotope": "2H", "quadrupole_coupling_size_MHz": 0.192, "highest_NQR_line_MHz": 0.147}, "H10": {"Vzz_1e21_V_per_m2": 2.89, "asymmetry": 0.07, "isotope": "2H", "quadrupole_coupling_size_MHz": 0.2, "highest_NQR_line_MHz": 0.153}, "H11": {"Vzz_1e21_V_per_m2": 2.91, "asymmetry": 0.06, "isotope": "2H", "quadrupole_coupling_size_MHz": 0.201, "highest_NQR_line_MHz": 0.154}, "H12": {"Vzz_1e21_V_per_m2": 2.89, "asymmetry": 0.04, "isotope": "2H", "quadrupole_coupling_size_MHz": 0.2, "highest_NQR_line_MHz": 0.152}, "H13": {"Vzz_1e21_V_per_m2": 2.88, "asymmetry": 0.06, "isotope": "2H", "quadrupole_coupling_size_MHz": 0.199, "highest_NQR_line_MHz": 0.152}, "H14": {"Vzz_1e21_V_per_m2": 2.87, "asymmetry": 0.06, "isotope": "2H", "quadrupole_coupling_size_MHz": 0.198, "highest_NQR_line_MHz": 0.152}, "H15": {"Vzz_1e21_V_per_m2": 2.87, "asymmetry": 0.05, "isotope": "2H", "quadrupole_coupling_size_MHz": 0.198, "highest_NQR_line_MHz": 0.151}, "H16": {"Vzz_1e21_V_per_m2": 2.92, "asymmetry": 0.04, "isotope": "2H", "quadrupole_coupling_size_MHz": 0.202, "highest_NQR_line_MHz": 0.154}, "O1": {"Vzz_1e21_V_per_m2": 15.3, "asymmetry": 0.61, "Vzz_axis": "at 35° to its shortest bond (to C)", "isotope": "17O", "quadrupole_coupling_size_MHz": 9.46, "highest_NQR_line_MHz": 2.67}, "O2": {"Vzz_1e21_V_per_m2": -17.3, "asymmetry": 0.07, "Vzz_axis": "at 90° to its shortest bond (to C)", "isotope": "17O", "quadrupole_coupling_size_MHz": 10.7, "highest_NQR_line_MHz": 3.21}}}, "ground_state": {"method": "r²SCAN+rVV10", "program": "dft", "energy_above_hull_meV_per_atom": 213, "magnetic_order": "none"}, "notes_on_the_results": {"notes": ["By Löwdin's projections, O1's p orbital along the axis of Vzz holds 1.27 electrons, and the two across it 1.70 each on average; O2's p orbital along the axis of Vzz holds 1.86 electrons, and the two across it 1.45 each on average. These counts move charge from anions to cations, so they compare only between sites with like neighbours, and to about 0.03 electron. In our tests such counts followed large changes of a gradient, but not always those of about 10%."]}, "run_times": {"this_property": ["r²SCAN+rVV10 single point with electric field gradients (74 atoms, 60 k-points): 66 s on 16 vCPUs (Intel Xeon).", "r²SCAN+rVV10 single point (74 atoms, 60 k-points): 85 s on 16 vCPUs (Intel Xeon).", "Together these used 40 vCPU-minutes."]}}